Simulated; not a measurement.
{"formula": "La5Ga2Sn2", "space_group": "Cmce", "property": "orbital make-up of the electronic states", "method": {"name": "r²SCAN, with Löwdin's projections of the states", "program": "our DFT code", "known_error": "In our tests on 61 crystals, our DFT code and VASP agreed within 0.05 eV on a centre and 1 point on a share nine times in ten, but another choice of orbitals often changes a share by 10 to 60% of itself, and typically moves a centre by 0.1 eV, or by 0.3 for an early metal's d and 0.7 for a metal's p."}, "notes": ["Our DFT code projects the states on free atoms' orbitals, made orthogonal by Löwdin's method, and our own script averages over energy, so counts and shares are approximate.", "A shell's centre is the mean energy of the middle 80% of its filled states, over all its element's atoms, and its marks are the means around their 10% and 90% points. Its count includes its share of the bonds, so a formally empty shell has one too.", "Energies are from the Fermi level, and states are counted down to −12 eV, or −17 for La 5d, Ga 4s, Ga 4p, Sn 5s and Sn 5p. A shell may have gaps between its marks, so its centre is a mean and needn't be a level. Weight in a distant band can pull a mark far out, and the centre too.", "Densities of states are of both spins, and are converged to about 5%, except beside narrow peaks and in dips. Those at the Fermi level are averaged over about 0.1 eV, so beside a steep edge they take in its tail.", "The rest of the states lies in shells that aren't named, such as most elements' outer s, or in no orbital, as between the atoms. Most metals' empty p shells aren't projected on, so their neighbours' counts and shares take in part of that weight.", "The d shell of La is wide enough to take in part of the neighbours' states, so its weight in the filled states and at the Fermi level can be too high.", "The f shell of La is empty in the free atom, so its count is mixed in from other states, and its weight in the filled states and at the Fermi level depends much on the projection.", "These states are calculated without spin–orbit coupling, which would split Sn 5p."], "values": {"filled_shells": {"La 5d": {"electrons_per_atom": 2.0, "centre_eV": -1.4, "lower_mark_eV": -5.4, "upper_mark_eV": -0.2}, "La 4f": {"electrons_per_atom": 0.1, "centre_eV": -0.76, "lower_mark_eV": -3.2, "upper_mark_eV": -0.1}, "Ga 4s": {"electrons_per_atom": 1.2, "centre_eV": -5.57, "lower_mark_eV": -6.6, "upper_mark_eV": -3.9}, "Ga 4p": {"electrons_per_atom": 2.3, "centre_eV": -1.02, "lower_mark_eV": -3.4, "upper_mark_eV": -0.2}, "Sn 5s": {"electrons_per_atom": 1.4, "centre_eV": -6.66, "lower_mark_eV": -7.1, "upper_mark_eV": -5.8}, "Sn 5p": {"electrons_per_atom": 2.9, "centre_eV": -1.28, "lower_mark_eV": -2.3, "upper_mark_eV": -0.3}}, "states_at_the_fermi_level_per_eV_per_atom": 0.64, "mean_states_per_eV_per_atom_in_ranges_from_the_fermi_level": {"−1.5 to 0 eV": 1.09, "−0.3 to 0 eV": 1.1, "0 to 0.3 eV": 0.37, "0 to 1.5 eV": 0.81}, "shares_at_the_fermi_level_percent": {"La 5d": 45, "Ga 4p": 23, "Sn 5p": 19, "La 4f": 7, "the rest": 5}, "states_at_the_fermi_level_per_eV_per_atom_of_its_element": {"La 5d": 0.52, "La 4f": 0.082, "Ga 4s": 0.013, "Ga 4p": 0.66, "Sn 5s": 0.011, "Sn 5p": 0.55}}, "structure": {"cell": {"a": 16.495, "b": 8.373, "c": 8.349}, "sites": [["La", "4a", 0, 0, 0], ["La", "16g", 0.1374, 0.1765, 0.3279], ["Ga", "8f", 0, 0.1124, 0.612], ["Sn", "8d", 0.206, 0, 0]], "relaxed_in": "r²SCAN", "starting_structure": "a calculated one from the Alexandria database"}, "ground_state": {"method": "r²SCAN", "program": "our DFT code", "energy_above_hull_meV_per_atom": 59, "magnetic_order": "none"}, "notes_on_the_results": {"notes": ["Within 1.5 eV of the Fermi level the density of states, per eV and atom and averaged over about 0.1 eV, is highest (1.30) at −0.20 eV. It stays above half of that from −1.78 to −0.03 eV, which reaches beyond those 1.5 eV. Within 1.5 eV of the Fermi level it is lowest (0.30) at +0.20 eV."]}, "run_times": {"this_property": ["Our DFT code, r²SCAN single point with density of states (18 atoms, 5×5×5 k-mesh, 648-point k-mesh for the density of states): 2.1 min on 16 vCPUs (Intel Xeon)."]}}